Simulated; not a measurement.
{"formula": "Gd2Co17", "space_group": "R-3m", "property": "electric field gradients and quadrupole couplings", "method": {"name": "r²SCAN", "program": "dft", "known_error": "In our tests on 74 crystals, none a known magnet or with a U, 83 quadrupole couplings lay typically 10% from the measured ones, but small ones can be far off, and in four salts with nearly degenerate d orbitals Fe's Mössbauer splittings were mostly 1.6 to 3 times too large."}, "notes": ["The gradients are for atoms at rest. Vzz is the tensor's principal value of largest size. A coupling is the size of eQVzz/h, for the isotope's tabulated quadrupole moment Q (Stone, IAEA, INDC(NDS)-0833, 2021). A site's number counts its element's sites in the structure's order.", "Spin–orbit coupling is left out, which can move the gradients at and beside Gd. In our tests it moved some heavy elements' by next to nothing, and Bi's in Bi₂Se₃ by over half.", "The gradient at Gd is less sure than the known error says: in our tests on three metals, Gd's was 0.4 to 1.6 times the measured one.", "The gradients are those of the magnetic state, whose order, uneven filling of the orbitals or slight distortion can give a site a gradient or an asymmetry that the structure's symmetry forbids. Where it makes a site's atoms differ, the largest is given. An NQR line leaves out the hyperfine field of that order, which would split it.", "The remaining notes are on the crystal's structure and ground state.", "r²SCAN can give a metal moments that are too large, or that the real one lacks, and can choose the wrong order."], "caution": "Some of these results are doubtful; see the notes after them.", "structure": {"cell": {"a": 8.29, "c": 12.095}, "sites": [["Gd", "6c", 0, 0, 0.3441], ["Co", "6c", 0, 0, 0.0944], ["Co", "9d", 0.5, 0, 0.5], ["Co", "18f", 0.2895, 0, 0], ["Co", "18h", 0.165, 0.835, 0.1773]], "relaxed_in": "r²SCAN", "starting_structure": "a measured one from the Crystallography Open Database"}, "values": {"sites": {"Gd": {"Vzz_1e21_V_per_m2": 7.53, "asymmetry": 0.0, "isotope": "155Gd", "quadrupole_coupling_size_MHz": 231, "highest_NQR_line_MHz": 116}, "Co1": {"Vzz_1e21_V_per_m2": 6.05, "asymmetry": 0.0, "Vzz_axis": "along c (towards a neighbouring Co)", "isotope": "59Co", "quadrupole_coupling_size_MHz": 61.4, "highest_NQR_line_MHz": 13.2}, "Co2": {"Vzz_1e21_V_per_m2": 7.54, "asymmetry": 0.66, "Vzz_axis": "at 70° to its shortest bond (to Co)", "isotope": "59Co", "quadrupole_coupling_size_MHz": 76.6, "highest_NQR_line_MHz": 15.7}, "Co3": {"Vzz_1e21_V_per_m2": -2.76, "asymmetry": 0.67, "Vzz_axis": "at 22° to its shortest bond (to Co)", "isotope": "59Co", "quadrupole_coupling_size_MHz": 28.0, "highest_NQR_line_MHz": 5.71}, "Co4": {"Vzz_1e21_V_per_m2": -5.74, "asymmetry": 0.9, "Vzz_axis": "at right angles to c", "isotope": "59Co", "quadrupole_coupling_size_MHz": 58.3, "highest_NQR_line_MHz": 11.4}}}, "ground_state": {"method": "r²SCAN", "program": "dft", "energy_above_hull_meV_per_atom": 0, "magnetic_order": "ferrimagnetic"}, "notes_on_the_results": {"notes": ["By Löwdin's projections, Co1's d orbitals hold 7.76 electrons, and dxy + dx²−y² − (dxz + dyz)/2 − dz² is +0.13, with z along the axis of Vzz; Co2's d orbitals hold 7.76 electrons, and dxy + dx²−y² − (dxz + dyz)/2 − dz² is +0.11, with z along the axis of Vzz; Co4's d orbitals hold 7.75 electrons, and dxy + dx²−y² − (dxz + dyz)/2 − dz² is −0.03, with z along the axis of Vzz. These counts move charge from anions to cations, so they compare only between sites with like neighbours, and to about 0.03 electron. A positive imbalance makes Vzz more positive, but uneven p orbitals, which aren't counted, often outweigh it.", "At Gd, a coarser mesh of k-points may change the gradient by up to a quarter, or by 0.04 × 10²¹ V/m² where it is small.", "Where the asymmetry is near 1, Vzz's sign and axis say little."]}, "run_times": {"this_property": ["r²SCAN single point with electric field gradients, 2 runs (19 atoms, spin-polarised): 95 s (400 k-points) and 2.4 min (864 k-points) on 16 vCPUs (AMD EPYC).", "r²SCAN single point (19 atoms, 400 k-points, spin-polarised): 96 s on 16 vCPUs (AMD EPYC).", "Together these used 89 vCPU-minutes."]}}